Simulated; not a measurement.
{"formula": "Cu2HgSiTe2Se2", "space_group": "C2", "property": "point defect", "of": {"defect": "Mg on Cu's site"}, "method": {"name": "HSE06 supercell at one k-point, with the atoms held where r²SCAN+rVV10 left them after a search in PBEsol, and corrected for its size", "program": "VASP 6.6.1, with our DFT code for the band gap and the permittivities, and pydefect 0.10.1 for the correction"}, "notes": ["Charges from +1 to −1 were calculated, in a supercell of 48 atoms whose images lie 11.0 Å apart. There, at one mean-value k-point, away from Γ, VASP relaxed eleven defect structures with PBEsol, and then, with r²SCAN+rVV10, the best at each charge that the defect held. A relaxation stops, often at its first step in the second functional, once it is predicted to gain under 4 meV more in the first or 8 meV in the second, and that gain is counted. One that runs out of steps may have up to 50 meV left. The size correction (after Kumagai and Oba) uses a static permittivity of 12.4 to 15.8 by axis, from our DFT code's perturbation theory with r²SCAN. That functional gives this crystal a direct gap of only 0.25 eV, so the permittivity is a rough one, from a coarse k-mesh that avoids the points of high symmetry.", "A shallow level's depth isn't the hybrid's own, since the model takes its mass and permittivity from the study in r²SCAN.", "The remaining notes are on the crystal's structure and ground state.", "r²SCAN+rVV10 puts Cu's and Ag's filled d levels too high, so such a compound's gap is typically 0.6 to 1.1 eV too narrow, and can close."], "caution": "Some of these results are doubtful; see the notes after them.", "structure": {"cell": {"a": 12.661, "b": 5.932, "c": 5.909, "beta": 116.7}, "sites": [["Cu", "4c", 0.2499, 0, 0.2774], ["Hg", "2a", 0, 0.507, 0], ["Si", "2b", 0, 0.0332, 0.5], ["Te", "4c", 0.1391, 0.7859, 0.8607], ["Se", "4c", 0.1297, 0.2366, 0.4011]], "relaxed_in": "r²SCAN+rVV10", "starting_structure": "a calculated one from the Open Quantum Materials Database"}, "values": {"host_band_gap_eV": 0.84, "stable_charges": [1, 0], "transition_levels": [{"charges": "+1/0", "above_valence_band_eV": 0.84, "below_conduction_band_eV": 0.0, "kind": "shallow donor"}]}, "ground_state": {"method": "r²SCAN+rVV10", "program": "our DFT code", "energy_above_hull_meV_per_atom": 31, "magnetic_order": "none"}, "notes_on_the_results": {"notes": ["VASP then ran HSE06 on two of the defect's structures and on the perfect cell, with the atoms held. Those are the states that were stable in r²SCAN or might become so, and the hybrid hasn't tested any other charge. The valence-band top is the perfect cell's highest level, moved by r²SCAN's step from its k-point to the true top, and the gap of 0.8 eV is HSE06's by our DFT code. These values leave out spin–orbit coupling, which narrows the ground state's gap by 0.06 eV.", "As the Fermi level rises through the gap, the defect's charge goes from +1 to 0. (+1/0) is shallow: no deeper state of its electron was found, and a hydrogen-like model with a calculated band mass of 0.1 free-electron masses binds it by under 0.01 eV. No negative state was found to be stable in the gap.", "Counting from the valence-band top, the study from r²SCAN+rVV10's energies, in the same gap, has (+1/0) shallow, under 0.01 eV from the conduction-band bottom by a hydrogen-like model.", "At a charge of +1, it has 2 Se at 2.54 Å and 2 Te at 2.74 Å, where Cu had 2 Se at 2.41 Å and 2 Te at 2.56 Å.", "In HSE06 some of the charge is in a band at a charge of 0, so that state is left out.", "At a charge of −1 the extra electrons spread widely from each of the search's usual starting structures that settled in PBEsol, whose conduction band lies too low. So four distorted starting structures were relaxed again at a k-point where that band lies 0.56 eV higher. The lowest structure that kept those electrons localised was relaxed in r²SCAN+rVV10 at the usual k-point, and kept them there too.", "These further numbers aren't settled. A state at a charge of 0 isn't counted, since some of the charge is in a band. If it is counted, then by HSE06's own states, at +1 and 0, (+1/0) lies 0.53 eV inside the conduction band. The energy of so spread an electron depends on the cell. At its one k-point, the perfect crystal's lowest empty level lies 0.78 eV above the conduction-band bottom, and the electron gains up to 0.11 eV by exchange with itself.", "With so narrow a gap in r²SCAN the bands are far from parabolic, so the band mass is rough, and so is a shallow level's depth. Only the nearest neighbours are listed, so longer bonds may be left out."], "on_the_method": {"known_error": "Twenty donors' levels were 0.13 eV from measured ones on average, but the eight deeper than 0.1 eV were 0.3 off and the worst 1.2."}}, "run_times": {"this_property": ["Our DFT code, r²SCAN single point, 2 runs (8 atoms): 9 s (48 k-points) and 23 s (200 k-points) on 4 vCPUs (AMD EPYC).", "Our DFT code, r²SCAN single point with band energies (8 atoms, 135 k-points, bands at 172 k-points): 20 s on 16 vCPUs (AMD EPYC).", "Our DFT code, r²SCAN single point with band energies (8 atoms, 135 k-points, bands at 5 k-points): 14 s on 4 vCPUs (AMD EPYC).", "Our DFT code, HSE06 single point with band energies, 2 runs (8 atoms, 75 k-points): 95 s (bands at 1 k-point) and 2.4 min (bands at 5 k-points) on 16 vCPUs (AMD EPYC).", "Our DFT code, HSE06 single point (8 atoms, 75 k-points): 59 s on 16 vCPUs (AMD EPYC).", "Our DFT code, r²SCAN single point with band energies (8 atoms, 5×5×5 k-mesh, bands at 4 k-points): 13 s on 4 vCPUs (AMD EPYC 9R45).", "Our DFT code, r²SCAN DFPT permittivity and Born charges with their ground state (8 atoms, 50 k-points): 7.2 min on 4 vCPUs (AMD EPYC 9R45).", "Our DFT code, r²SCAN DFPT Γ-point phonons with their ground state (8 atoms, 50 k-points): 57 min on 4 vCPUs (Intel Xeon 6975P-C).", "pydefect, finite-size charge corrections, 12 runs: 1 to 4 s each on 4 vCPUs, summing to 28 s.", "Its runs, timed or not, include those on the perfect crystal, and the semilocal search for the defect's structures."]}}